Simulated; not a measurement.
{"formula": "Sr3MoO6", "space_group": "R-3", "property": "phonon spectrum", "method": {"name": "harmonic phonons by finite displacements in r²SCAN", "program": "The DFT code for the forces and phonopy 4.13 for the interpolation, with our own scripts for the force constants and sums", "known_error": "In our tests of r²SCAN on insulators without moments, the highest optical frequency at Γ, without any longitudinal shift, was typically 1.3% from the measured one (91 crystals) and the entropy at 298 K 1.2% (62), with nine in ten within about 6 and 4%, but one soft polar mode was 30% too low."}, "notes": ["The force constants are from frozen waves at 4 distinct wavevectors, on a superlattice that is at least 13 Å across.", "The LO–TO splitting is from Born charges and ε∞ found by perturbation theory with r²SCAN.", "The sums over the modes are given whether or not the crystal survives to each temperature, and leave out anharmonicity and thermal expansion.", "An instability between the calculated wavevectors could be missed, as could a weak one to a uniform strain.", "The Debye temperature is that of a Debye spectrum with the same mean frequency, and can lie far from the usual one, which rests on the sound waves.", "The dispersion's lines are in the reciprocal axes of the conventional cell, and run from Γ up to the wave that doubles the primitive cell. A point with * is interpolated, which is least sure for the lowest branches, and can make a real mode imaginary. At ζ = 0 the longitudinal modes have their shift for that direction.", "Wavevectors q are in the reciprocal axes of the conventional cell.", "The remaining notes are on the crystal's structure and ground state.", "The gap in r²SCAN is typically 20 to 30% too narrow, by our tests."], "values": {"has_imaginary_modes": false, "highest_frequency_cm-1": 755, "optical_frequencies_at_gamma_cm-1": [83, 83, 92, 118, 118, 123, 125, 125, 134, 140, 157, 157, 183, 186, 186, 186, 190, 190, 196, 217, 217, 220, 220, 234, 234, 237, 263, 263, 287, 295, 295, 302, 312, 353, 360, 360, 406, 413, 419, 419, 419, 419, 420, 451, 451, 479, 503, 503, 514, 514, 516, 538, 538, 580, 580, 738, 752], "frequencies_at_zone_boundary_cm-1": {"q = (1/2, 0, 1/2)": [59, 64, 68, 76, 95, 104, 106, 117, 123, 123, 127, 132, 139, 143, 149, 151, 176, 178, 187, 190, 203, 213, 218, 218, 221, 227, 228, 234, 239, 260, 276, 281, 284, 292, 307, 317, 372, 374, 374, 389, 404, 415, 421, 427, 438, 443, 450, 456, 484, 502, 510, 510, 524, 536, 548, 556, 640, 654, 739, 753], "q = (0, 1/2, 1)": [69, 75, 81, 84, 85, 89, 107, 110, 113, 121, 126, 142, 143, 157, 158, 172, 174, 177, 181, 185, 186, 199, 209, 221, 222, 225, 228, 230, 238, 257, 265, 278, 280, 285, 308, 320, 363, 371, 374, 395, 413, 417, 418, 428, 439, 443, 449, 458, 484, 509, 510, 511, 516, 543, 555, 575, 634, 658, 740, 753], "q = (0, 0, 3/2)": [74, 74, 83, 83, 98, 107, 113, 113, 117, 123, 123, 134, 138, 138, 161, 161, 170, 185, 185, 189, 194, 204, 212, 212, 222, 222, 226, 226, 233, 263, 263, 276, 276, 276, 324, 325, 375, 378, 393, 393, 398, 398, 419, 439, 439, 446, 452, 452, 499, 499, 515, 515, 531, 585, 585, 607, 607, 612, 741, 754]}, "dispersion_cm-1": {"(ζ, 0, 0)": {"ζ = 0": [0, 0, 0, 83, 84, 92, 118, 121, 123, 125, 125, 134, 140, 157, 157, 183, 186, 186, 190, 190, 196, 198, 217, 220, 220, 234, 234, 234, 237, 263, 267, 287, 295, 295, 302, 312, 353, 360, 406, 413, 416, 419, 419, 419, 420, 445, 451, 451, 479, 503, 514, 514, 516, 532, 538, 580, 580, 683, 738, 752], "ζ = 3/4*": [66, 69, 77, 86, 90, 99, 108, 112, 117, 120, 133, 137, 139, 143, 153, 164, 169, 171, 185, 194, 200, 203, 214, 215, 222, 226, 228, 230, 235, 262, 268, 277, 280, 284, 316, 322, 365, 375, 379, 392, 396, 414, 419, 434, 440, 441, 451, 452, 491, 499, 510, 512, 522, 541, 569, 581, 631, 644, 739, 753], "ζ = 3/2": [69, 75, 81, 84, 85, 89, 107, 110, 113, 121, 126, 142, 143, 157, 158, 172, 174, 177, 181, 185, 186, 199, 209, 221, 222, 225, 228, 230, 238, 257, 265, 278, 280, 285, 308, 320, 363, 371, 374, 395, 413, 417, 418, 428, 439, 443, 449, 458, 484, 509, 510, 511, 516, 543, 555, 575, 634, 658, 740, 753]}, "(ζ, ζ, 0)": {"ζ = 0": [0, 0, 0, 83, 84, 92, 118, 121, 123, 125, 125, 134, 140, 157, 157, 183, 186, 186, 190, 190, 196, 198, 217, 220, 220, 234, 234, 234, 237, 263, 267, 287, 295, 295, 302, 312, 353, 360, 406, 413, 416, 419, 419, 419, 420, 445, 451, 451, 479, 503, 514, 514, 516, 532, 538, 580, 580, 683, 738, 752], "ζ = 1/3*": [56, 67, 81, 88, 91, 97, 107, 112, 117, 122, 130, 137, 141, 143, 157, 163, 172, 177, 184, 188, 203, 206, 213, 218, 222, 225, 229, 230, 238, 261, 268, 278, 284, 290, 308, 319, 359, 373, 381, 384, 414, 417, 423, 427, 437, 441, 450, 455, 485, 506, 509, 511, 519, 539, 547, 580, 621, 665, 740, 752], "ζ = 1/2": [69, 75, 81, 84, 85, 89, 107, 110, 113, 121, 126, 142, 143, 157, 158, 172, 174, 177, 181, 185, 186, 199, 209, 221, 222, 225, 228, 230, 238, 257, 265, 278, 280, 285, 308, 320, 363, 371, 374, 395, 413, 417, 418, 428, 439, 443, 449, 458, 484, 509, 510, 511, 516, 543, 555, 575, 634, 658, 740, 753]}, "(0, 0, ζ)": {"ζ = 0": [0, 0, 0, 83, 83, 92, 118, 118, 123, 125, 125, 134, 141, 157, 157, 183, 186, 186, 187, 190, 190, 217, 217, 220, 220, 228, 234, 234, 237, 263, 263, 287, 295, 295, 304, 313, 360, 360, 386, 413, 419, 419, 419, 419, 420, 435, 451, 451, 491, 503, 503, 514, 514, 538, 538, 580, 580, 681, 738, 752], "ζ = 3/4*": [48, 48, 78, 91, 91, 97, 108, 108, 120, 121, 121, 134, 136, 146, 146, 173, 173, 182, 182, 193, 197, 210, 212, 212, 226, 226, 229, 229, 237, 268, 268, 279, 283, 283, 314, 320, 371, 371, 374, 400, 402, 402, 417, 435, 435, 439, 452, 452, 497, 497, 498, 516, 516, 543, 543, 609, 609, 650, 736, 754], "ζ = 3/2": [74, 74, 83, 83, 98, 107, 113, 113, 117, 123, 123, 134, 138, 138, 161, 161, 170, 185, 185, 189, 194, 204, 212, 212, 222, 222, 226, 226, 233, 263, 263, 276, 276, 276, 324, 325, 375, 378, 393, 393, 398, 398, 419, 439, 439, 446, 452, 452, 499, 499, 515, 515, 531, 585, 585, 607, 607, 612, 741, 754]}}, "density_of_states": {"bin_width_cm-1": 40, "percent_of_modes": [0, 4, 10, 10, 9, 14, 5, 7, 1, 6, 9, 5, 7, 4, 2, 2, 2, 0, 3]}, "mean_frequency_cm-1": 308, "mean_frequency_by_element_cm-1": {"Sr": 148, "Mo": 257, "O": 396}, "debye_temperature_of_the_mean_frequency_K": 590, "widest_gap_cm-1": 53, "branch_groups": [{"branches": 29, "range_cm-1": [0, 240], "kinetic_energy_percent": {"Sr": 60, "O": 28, "Mo": 13}}, {"branches": 5, "range_cm-1": [257, 295], "kinetic_energy_percent": {"O": 91}}, {"branches": 2, "range_cm-1": [302, 326], "kinetic_energy_percent": {"O": 95}}, {"branches": 12, "range_cm-1": [353, 458], "kinetic_energy_percent": {"O": 85, "Mo": 13}}, {"branches": 10, "range_cm-1": [479, 683], "kinetic_energy_percent": {"O": 94}}, {"branches": 1, "range_cm-1": [736, 742], "kinetic_energy_percent": {"O": 99}}, {"branches": 1, "range_cm-1": [751, 755], "kinetic_energy_percent": {"O": 99}}], "zero_point_energy_meV_per_atom": 57.2, "vibrational_free_energy_meV_per_atom": {"50 K": 57, "100 K": 55, "200 K": 44, "298 K": 25, "600 K": -72, "1000 K": -258}, "vibrational_entropy_J_per_K_mol_atoms": {"50 K": 1.7, "100 K": 6.1, "200 K": 15.1, "298 K": 22.6, "600 K": 38.1, "1000 K": 50.3}, "isochoric_heat_capacity_J_per_K_mol_atoms": {"50 K": 3.7, "100 K": 9.4, "200 K": 16.8, "298 K": 20.3, "600 K": 23.5, "1000 K": 24.4}, "isochoric_specific_heat_at_298_K_J_per_g_K": 0.445, "mean_on_site_force_constant_N_per_m": {"Sr": 136, "Mo": 509, "O": 172}, "rms_displacement_along_one_axis_at_298_K_Å": {"Sr": 0.085, "Mo": 0.071, "O": 0.092}, "rms_displacement_along_one_axis_at_0_K_Å": {"Sr": 0.04, "Mo": 0.033, "O": 0.058}, "rms_displacement_by_axis_at_298_K_Å": {"Sr": {"c": 0.09, "perpendicular to c": 0.082}, "Mo": {"c": 0.072, "perpendicular to c": 0.07}, "O": {"c": 0.096, "perpendicular to c": 0.09}}}, "structure": {"cell": {"a": 9.817, "c": 11.451}, "sites": [["Sr", "18f", 0.0411, 0.2698, 0.2052], ["Mo", "3a", 0, 0, 0], ["Mo", "3b", 0, 0, 0.5], ["O", "18f", 0.0259, 0.1709, 0.9014], ["O", "18f", 0.0255, 0.1763, 0.4069]], "relaxed_in": "r²SCAN", "starting_structure": "a calculated one from the Alexandria database"}, "ground_state": {"method": "r²SCAN", "program": "dft", "energy_above_hull_meV_per_atom": 27, "magnetic_order": "none"}, "notes_on_the_results": {"notes": ["The optical frequencies at Γ are without the shift of the longitudinal modes, which takes none above the highest.", "The zone's boundary is listed only where a wave doubles the cell. The softest mode there has 64% of its kinetic energy on Sr, 21% on Mo and 16% on O.", "The remaining notes are on the crystal's structure and ground state.", "The crystal lies 27 meV per atom above another structure of this formula, one built by analogy with a form of Sr₃WO₆, in space group P1."]}, "run_times": {"this_property": ["r²SCAN single point (20 atoms, 4×4×4 k-mesh): 17 s on 4 vCPUs (AMD EPYC).", "r²SCAN single point, 95 runs: from 10 s (20 atoms, 4×4×4 k-mesh) to 27 s (40 atoms, 32 k-points) on 16 vCPUs, summing to 33 min.", "r²SCAN DFPT permittivity and Born charges with their ground state (20 atoms, 54 k-points, further k-points of its own for the field's response): 16 s on 16 vCPUs (AMD EPYC).", "phonopy, phonon spectrum and thermal properties from given force constants (20 atoms): 6 s on 4 vCPUs (Intel Xeon).", "phonopy, phonon density of states from given force constants (20 atoms): 2 s on 4 vCPUs (Intel Xeon).", "phonopy, phonon dispersion from given force constants (20 atoms): 2 s on 4 vCPUs (Intel Xeon).", "Together these used 9.0 vCPU-hours."]}}